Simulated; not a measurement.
{"formula": "DyCu3Fe4O12", "space_group": "Im-3", "property": "dielectric response", "method": {"name": "r²SCAN+U (U = 2.5 eV on Fe) finite displacements for the vibrations and the Born charges, by forces and Berry phases, and PBEsol+U (U = 3.5 eV on Fe) perturbation theory for the electronic permittivity, at 0 K, in its magnetic order", "program": "our DFT code", "known_error": "In our tests on magnetic insulators, nearly all with a U, PBEsol's electronic permittivity on its own structures was typically 17% above the measured one (17 crystals, whose mean errors ran from 5 to 40%), and in CrN, where it stood in as it does here, both permittivities were about 35% above those of one measured film, but no tested crystal had 4f in the core."}, "notes": ["The indices and the reflectance, at normal incidence, hold well below the gap and above the vibrations, and the polarisability is by Clausius and Mossotti's relation.", "Tensors have x along a and y in the plane of a and b, and a Born tensor is that of the atom at its site's listed position, with a row for each direction of the field.", "The listed frequencies are harmonic, at Γ and transverse, with each degenerate set given once. Stability away from Γ wasn't calculated.", "The remaining notes are on the crystal's structure and ground state.", "The measured crystal that matches it was made under high pressure, and may be only metastable at normal pressure.", "Dy is calculated as trivalent, with its 4f electrons held in the core, so their moment and levels are left out. Its PAW file is pslibrary's, regenerated with an added f projector that was set by agreement with VASP.", "r²SCAN binds monovalent Cu in oxides too weakly against divalent Cu and the metal, by about 0.1 eV for each Cu atom in our test against measurement. So it makes Cu₂O unstable against CuO and Cu, though the real one is stable.", "In our tests on oxides, the gap in r²SCAN with a U missed measured ones by 0.5 eV on average, and was about as often too wide as too narrow.", "r²SCAN+U can choose the wrong magnetic order, or give one to a crystal that really has none."], "caution": "Some of these results are doubtful; see the notes after them.", "structure": {"cell": {"a": 7.361}, "sites": [["Dy", "2a", 0, 0, 0], ["Cu", "6b", 0, 0.5, 0.5], ["Fe", "8c", 0.25, 0.25, 0.25], ["O", "24g", 0, 0.1646, 0.3082]], "relaxed_in": "r²SCAN+U (U = 2.5 eV on Fe)", "starting_structure": "a measured one from the Crystallography Open Database"}, "values": {"static_permittivity": 38.6, "electronic_permittivity": 15.3, "ionic_permittivity": 23.3, "refractive_index": 3.91, "principal_refractive_indices": [3.913, 3.913, 3.913], "birefringence": 0.0, "reflectance_below_the_gap": 0.352, "electronic_polarisability_Å3_per_formula_unit": 39.4, "static_permittivity_tensor": [[38.6, 0, 0], [0, 38.6, 0], [0, 0, 38.6]], "electronic_permittivity_tensor": [[15.3, 0, 0], [0, 15.3, 0], [0, 0, 15.3]], "born_charges_e": [{"site": "Dy", "mean": 4.26}, {"site": "Cu", "mean": 2.01, "tensor": [[3.34, 0, 0], [0, 1.22, 0], [0, 0, 1.46]]}, {"site": "Fe", "mean": 4.55, "tensor": [[4.55, -0.82, 0.28], [0.28, 4.55, -0.82], [-0.82, 0.28, 4.55]]}, {"site": "O", "mean": -2.37, "tensor": [[-3.07, 0, 0], [0, -1.74, 0.61], [0, 0.9, -2.31]]}], "infrared_active_frequencies_cm-1": [59, 151, 173, 233, 276, 309, 334, 418, 499, 591, 610], "permittivity_that_each_adds": [12.3, 0.51, 0.02, 1.22, 3.81, 0.08, 0.46, 0.77, 3.95, 0.11, 0.02], "other_optical_frequencies_cm-1": [164, 208, 227, 339, 443, 458, 484, 498, 520, 569, 595, 604], "highest_polar_longitudinal_frequency_cm-1": 612}, "ground_state": {"method": "r²SCAN+U", "program": "our DFT code", "energy_above_hull_meV_per_atom": 24, "magnetic_order_without_4f_moments": "antiferromagnetic"}, "notes_on_the_results": {"notes": ["Perturbation theory here doesn't take r²SCAN with spin, so the electronic permittivity is PBEsol+U's, on the same structure. HSE06 gave no electronic permittivity. The response to a field didn't converge with the k-points of our usual mesh, and no finer one was run. So PBEsol stood in for HSE06, with a U of 3.5 eV on Fe. In our tests PBEsol+U's value was 8 to 34% above HSE06's in seven magnets, and 81% in one with a narrow gap, so it doesn't compare well with another crystal's in HSE06.", "Of the 23.3 that the ions add to the mean permittivity, 12.3 comes from the vibration at 59 cm⁻¹ (kinetic energy 66% Dy, 13% Fe, 11% O and 10% Cu), 3.95 from that at 499 cm⁻¹ (86% O) and 3.81 from that at 276 cm⁻¹ (54% O and 39% Fe). The polar vibrations' mean frequency, weighted by what each adds and taken over inverse squares, is 79 cm⁻¹.", "The lowest optical vibration's kinetic energy is 66% Dy, 13% Fe, 11% O and 10% Cu, and the highest one's 89% O and 10% Cu.", "With so narrow a gap the electronic permittivity can be far off.", "Whether it has a gap depends on its magnetic state, since it is a metal in at least one other that was tried.", "The structure's symmetry forbids piezoelectricity.", "A comparison in PBEsol, with a U of 3.5 eV on Fe, on the crystal relaxed again, gave no result. One of its runs stopped before its end. That relaxation, and any run in PBEsol with phonons or Berry phases, count in this record's times, but not in its values.", "A separate calculation in HSE06, on the structure that is given, and free to go on to a finer k-mesh, gave a mean electronic permittivity of 7.83. HSE06 was usually the nearer to measurement in our tests on magnets, so this record's electronic permittivity and indices may be too high by more than its known error says. But with so narrow a gap HSE06's can be far off too."]}, "run_times": {"this_property": ["Our DFT code, r²SCAN+U finite-difference Γ-point phonons with their ground state (40 atoms, 54 k-points, spin-polarised): 16 min on 16 vCPUs (AMD EPYC).", "Our DFT code, r²SCAN+U single point with Berry-phase polarisation, 9 runs (40 atoms, 5×5×5 k-mesh, spin-polarised): 29 s to 2.9 min each on 16 vCPUs (AMD EPYC), summing to 20 min.", "Our DFT code, HSE06 single point (40 atoms, 3×3×3 k-mesh, spin-polarised): 5.0 min on 16 vCPUs (AMD EPYC).", "Our DFT code, HSE06 DFPT permittivity and Born charges with their ground state (40 atoms, 3×3×3 k-mesh, spin-polarised): 32 min on 32 vCPUs (AMD EPYC).", "Our DFT code, PBEsol+U single point (40 atoms, 3×3×3 k-mesh, spin-polarised): 20 s on 4 vCPUs (AMD EPYC).", "Our DFT code, PBEsol+U single point, 3 runs (40 atoms, spin-polarised): from 14 s (5×5×5 k-mesh) to 24 s (128 k-points) on 16 vCPUs (AMD EPYC), summing to 54 s.", "Our DFT code, PBEsol+U single point with band energies, 4 runs (40 atoms, 5×5×5 k-mesh, spin-polarised): from 22 s (bands at 12 k-points) to 32 s (bands at 37 k-points) on 16 vCPUs (AMD EPYC), summing to 1.8 min.", "Our DFT code, PBEsol+U DFPT permittivity and Born charges with their ground state (40 atoms, 5×5×5 k-mesh, 8×8×8 k-mesh for the field's response in a reduced basis, spin-polarised): 7.7 min on 32 vCPUs (AMD EPYC).", "Our DFT code, PBEsol+U relaxation (40 atoms, 54 k-points, spin-polarised, 6 steps): 58 s on 16 vCPUs (AMD EPYC).", "Our DFT code, PBEsol+U DFPT Γ-point phonons, permittivity and Born charges with their ground state, unfinished (40 atoms, 5×5×5 k-mesh, spin-polarised): 75 min on 32 vCPUs (AMD EPYC).", "Together these used 73 vCPU-hours."]}}